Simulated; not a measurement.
{"what": "The passage of one Ga atom through monolayer 1H-TaS₂ with one S vacancy in the upper face.", "series": ["Metals through monolayer 1H-TaS₂ with one S vacancy in the upper face (the metal changes)", "Ga through openings in monolayer 1H-TaS₂ (the opening changes)", "Ga through sheets with one chalcogen vacancy in the upper face (the sheet changes)"], "method": "Plane-wave PAW DFT in our DFT code, with a smooth cutoff about 360 eV, Gaussian smearing of 0.1 eV, a dipole correction and a search for lower electronic states at each minimum and top. Structures, and every value that names no other method, are from rev-vdW-DF2 on a shifted 2×2 k-mesh, at its own lattice constant. The values of r²SCAN+rVV10, RPBE are single points at those structures, and not their own minima or saddles. RPBE has no dispersion. In our tests r²SCAN+rVV10 made cells of this sheet magnetic with no guest, which is probably false and makes that method's values noisy. Each value under energies includes the change that rev-vdW-DF2 gave on a shifted 4×4 k-mesh. The periodic cell is neutral, with one guest, and the sheet free-standing, with no substrate, metal film or field. Energies are static, with no zero-point or thermal terms, and with collinear spin and no spin–orbit coupling.", "search": "The learned potential PET-MAD-S 1.6 proposed the structures: it dropped the atom on up to ten spots of each face (or of one, where they're alike) and put it at 16 random places in the sheet, all within 2.5 Å of the defect's middle, and relaxed 14 ways through, of which 3 had their minima relaxed in DFT. The minima and tops given here were then relaxed in rev-vdW-DF2, with every atom free and the cell fixed, the tops by a climbing elastic band. The atom was also dropped into the widest channel in rev-vdW-DF2 itself. The path is the lowest over all those hops, which may be joined through copies by symmetry. Hops that looked far lower than the highest weren't climbed. No path was tried on which the atom stays behind in place of one of the sheet's, so a lower route may exist. The landings and the path were chosen on the coarser k-mesh. In choosing the deepest minimum, one more within 0.15 eV of the lowest was also compared on the finer one.", "lab_check": "The barriers are unchecked, as we found no measured one for a metal's passage through a known opening. Against related measurements, mostly on supported sheets or bulk crystals, r²SCAN+rVV10 missed two of our marks. Taking a top under the free atom's energy plus 0.3 eV as passable, it gave 4 of 5 reported outcomes (3 of them inferred with DFT's help), but not the only one that was blocked, Au at bilayer silica. For K on graphene it gave a binding 46% (0.46 eV) stronger, and a height just over 7% lower, than those on graphite, against marks of 25% and 7%. It met our marks on 6 bond lengths in graphene's holes (1.2% off on average; 4 are EXAFS fits of N-doped carbon powders) and on adatoms' sites and magnetism (5 of 6 right, but not Co's site).", "known_errors": "The search can miss a lower path or minimum. A second one, with other random starts and twice the effort, moved 5 of 58 random cases' barriers by over 0.1 eV: one down by 0.4 eV (53%), and four up by 8 to 14%. Another learned potential led DFT to a barrier over 0.1 eV lower in 2 of 27 (by 4 to 5%), and to such a deeper minimum in 1 of 28 (by 7% of its binding). Cells about twice as large moved 10 barriers by 0.05 eV on average (1.5% of their mean, but 45% of the smallest), and their binding energies by up to 7%, though the cases that depend most on the k-mesh weren't among them. In 4 cases VASP, on the same structures, differed by up to 0.02 eV in the barrier (at most 8%) and up to 0.13 eV in the binding energy (29% of that one).", "definitions": "A minimum counts if the guest has pulled none of the sheet's atoms from its place and lies within 3.3 Å of the defect's axis, or else only where no other was found. A landing is the lowest such one that an atom dropped from that side relaxed into, which can lie within the sheet, or at which the proposed paths stopped at over 2.1 Å from the middle on that side, if the way from there has the same top. A barrier is the path's top over that landing, so it leaves out the energy to get away again afterwards. The binding energy is the free atom's and the empty sheet's, less that of the deepest minimum that counts, which needn't lie on the path. A height is over the sheet's middle plane, as that lies about the atom. The solid metal is α-Ga.", "empty_sheet": {"cell": "Ta16S31", "unstrained_lattice_constant_A": 3.325, "faces_are_alike": false, "widest_straight_channel_radius_to_the_nuclei_A": 1.9, "cell_moment_muB": {"rev-vdW-DF2": 0.0, "r²SCAN+rVV10": 0.07, "RPBE": 0.0}, "work_function_of_the_upper_face_eV": 5.92, "about": "This is the lowest form that was found from starts near the plain cut. One whose atoms have hopped to other sites could be lower.", "largest_move_as_the_opening_relaxed_A": 0.66}, "free_atom_moment_muB": {"rev-vdW-DF2": 1.0, "r²SCAN+rVV10": 1.0, "RPBE": 1.0}, "energies": {"barrier_from_above_eV": {"rev-vdW-DF2": 3.35, "r²SCAN+rVV10": 3.3, "RPBE": 3.54}, "barrier_from_below_eV": {"rev-vdW-DF2": 3.54, "r²SCAN+rVV10": 3.55, "RPBE": 3.72}, "binding_energy_eV": {"rev-vdW-DF2": 2.78, "r²SCAN+rVV10": 2.8, "RPBE": 2.27}, "top_over_the_free_atom_eV": {"rev-vdW-DF2": 0.76, "r²SCAN+rVV10": 0.75, "RPBE": 1.44}, "deepest_minimum_over_the_solid_metal_eV": {"rev-vdW-DF2": -0.12}, "top_over_the_solid_metal_eV": {"rev-vdW-DF2": 3.42}, "deepest_minimum_over_an_adatom_on_the_perfect_sheet_eV": {"rev-vdW-DF2": 0.46, "r²SCAN+rVV10": 0.27, "RPBE": 0.41}, "top_over_an_adatom_on_the_perfect_sheet_eV": {"rev-vdW-DF2": 4.0, "r²SCAN+rVV10": 3.81, "RPBE": 4.12}}, "agreement": {"barrier_from_above": "The 3 functionals span 0.24 eV (7% of rev-vdW-DF2's value), and agree on the sign.", "binding_energy": "The 3 functionals span 0.53 eV (19% of rev-vdW-DF2's value), and agree on the sign.", "top_over_the_free_atom": "The 3 functionals span 0.69 eV (91% of rev-vdW-DF2's value), and agree on the sign."}, "rates": {"about": "log₁₀ of the passages a second of an atom at the upper landing, by Arrhenius's law with an assumed, and not calculated, attempt frequency of 10¹³ per second. It leaves out getting away on the far side, and the atom's leaving by easier ways.", "at_100_C": {"rev-vdW-DF2": -32.2, "r²SCAN+rVV10": -31.6, "RPBE": -34.8, "spread_in_decades": 3.2}, "at_400_C": {"rev-vdW-DF2": -12.1, "r²SCAN+rVV10": -11.7, "RPBE": -13.5, "spread_in_decades": 1.8}}, "landing_from_above": {"height_A": 3.28, "nearest_neighbours_A": {"S": [2.67, 2.67], "Ta": [3.48]}, "guest_hirshfeld_moment_muB": 0.0, "guest_bader_charge_e": 0.61, "largest_move_of_a_sheet_atom_A": 0.11, "cell_moment_muB": {"rev-vdW-DF2": 0.0, "r²SCAN+rVV10": 0.02, "RPBE": 0.0}, "work_function_of_the_upper_face_eV": 5.36}, "landing_from_below": {"height_A": -3.4, "nearest_neighbours_A": {"S": [2.67, 2.67, 2.86], "Ta": [3.37]}, "guest_hirshfeld_moment_muB": 0.0, "guest_bader_charge_e": 0.64, "largest_move_of_a_sheet_atom_A": 0.09, "cell_moment_muB": {"rev-vdW-DF2": 0.0, "r²SCAN+rVV10": 0.89, "RPBE": 0.0}, "work_function_of_the_upper_face_eV": 5.89}, "top_of_the_path": {"height_A": 0.11, "nearest_neighbours_A": {"S": [2.28], "Ta": [2.46, 2.68, 2.68]}, "guest_hirshfeld_moment_muB": 0.0, "guest_bader_charge_e": 0.09, "sheet_bonds_opened": ["S–Ta from 2.38 to 4.41 Å"], "sheet_bonds_made": ["S–Ta from 3.92 to 2.81 Å"], "largest_move_of_a_sheet_atom_A": 1.38, "cell_moment_muB": {"rev-vdW-DF2": 0.0, "r²SCAN+rVV10": 0.42, "RPBE": 0.0}, "work_function_of_the_upper_face_eV": 5.8, "energy_of_bending_the_sheet_alone_eV": 3.95}, "lower_minimum_away_from_the_opening": {"under_the_deepest_that_counts_eV": 0.19, "height_A": -3.48, "from_the_axis_A": 3.94, "nearest_neighbours_A": {"S": [2.66, 2.72, 2.72], "Ta": [3.49]}}, "path": {"about": "From above to below, in rev-vdW-DF2, without the finer mesh. Energies count from the landing from above, and the images' include the smearing's entropy.", "steps": [{"minimum_eV": 0.0, "height_A": 3.28, "nearest_neighbours_A": {"S": [2.67, 2.67], "Ta": [3.48]}}, {"hop": "climbed", "top_eV": 3.35, "images_height_A": [3.28, 2.85, 1.67, 1.18, 0.11, -1.04, -2.01, -3.11, -3.39], "images_eV": [0.01, 0.02, 0.6, 2.36, 3.34, 2.85, 2.56, 0.99, -0.19], "images_cell_moment_muB": [0, 0, 0, 0, 0, 0, 0, 0, 0]}, {"minimum_eV": -0.2, "height_A": -3.4, "nearest_neighbours_A": {"S": [2.67, 2.67, 2.86], "Ta": [3.37]}}], "crosses_this_far_from_the_axis_A": 0.7, "higher_paths_tops_eV": [3.38, 3.42]}, "structures": {"about": "Cartesian positions in Å, from rev-vdW-DF2, of the guest and of 24 of the sheet's atoms about its way.", "cell": [[13.302, 0.0, 0.0], [-6.651, 11.52, 0.0], [0.0, 0.0, 17.0]], "empty": ["Ta -1.92 1.11 -0.05", "S 0.00 0.00 -0.91", "Ta -3.37 3.79 0.00", "S -1.64 2.89 1.57", "S -1.68 2.93 -1.62", "Ta 0.00 -2.22 -0.06", "S 1.67 -2.86 1.57", "S 1.70 -2.92 -1.63", "Ta 1.93 1.11 -0.06", "S 3.31 -0.02 1.57", "S 3.38 -0.01 -1.63", "Ta 0.00 3.83 -0.02", "S 1.64 2.88 1.57", "S 1.68 2.93 -1.63", "Ta 3.33 -1.92 -0.02", "Ta 4.97 1.02 0.00", "Ta 3.36 3.80 0.00", "Ta -4.97 1.02 0.00", "S -3.32 -0.02 1.57", "S -3.37 -0.01 -1.62", "Ta -1.61 -4.81 0.00", "Ta -3.32 -1.92 -0.02", "S -1.67 -2.86 1.57", "S -1.70 -2.92 -1.63"], "landing_from_above": ["Ga -1.48 0.86 3.30", "Ta -1.88 1.09 -0.15", "S 0.02 -0.02 -0.99", "Ta -3.37 3.81 0.00", "S -1.63 2.87 1.54", "S -1.68 2.95 -1.64", "Ta 0.00 -2.21 -0.06", "S 1.67 -2.85 1.57", "S 1.70 -2.93 -1.62", "Ta 1.90 1.11 -0.07", "S 3.30 -0.02 1.57", "S 3.38 -0.01 -1.62", "Ta 0.02 3.84 -0.03", "S 1.63 2.87 1.58", "S 1.68 2.93 -1.63", "Ta 3.32 -1.91 -0.02", "Ta 4.96 1.01 0.01", "Ta 3.36 3.80 0.01", "Ta -4.98 1.01 0.00", "S -3.29 -0.02 1.55", "S -3.40 -0.02 -1.64", "Ta -1.61 -4.81 0.01", "Ta -3.31 -1.93 -0.03", "S -1.67 -2.85 1.58", "S -1.70 -2.93 -1.63"], "landing_from_below": ["Ga -1.46 0.85 -3.28", "Ta -1.90 1.10 0.05", "S -0.01 0.01 -0.97", "Ta -3.36 3.80 0.00", "S -1.64 2.91 1.60", "S -1.68 2.91 -1.61", "Ta 0.01 -2.20 -0.04", "S 1.68 -2.87 1.57", "S 1.69 -2.91 -1.63", "Ta 1.91 1.09 -0.04", "S 3.32 -0.02 1.57", "S 3.36 -0.01 -1.63", "Ta 0.01 3.83 -0.02", "S 1.64 2.88 1.58", "S 1.67 2.92 -1.63", "Ta 3.33 -1.92 -0.02", "Ta 4.97 1.02 -0.01", "Ta 3.35 3.79 -0.01", "Ta -4.97 1.01 0.00", "S -3.34 -0.03 1.60", "S -3.36 0.00 -1.61", "Ta -1.61 -4.79 -0.01", "Ta -3.32 -1.92 -0.02", "S -1.67 -2.86 1.58", "S -1.69 -2.90 -1.63"], "top_of_the_path": ["Ga -0.58 0.34 0.23", "Ta -2.57 1.49 1.11", "S 0.29 -0.17 -1.81", "Ta -3.43 3.98 0.07", "S -1.62 3.39 2.03", "S -1.73 2.73 -1.11", "Ta 0.09 -2.19 -0.35", "S 1.68 -2.80 1.39", "S 1.82 -3.00 -1.81", "Ta 1.95 1.02 -0.34", "S 3.26 -0.06 1.39", "S 3.51 -0.08 -1.81", "Ta 0.02 3.87 0.14", "S 1.69 2.71 1.48", "S 1.58 2.97 -1.67", "Ta 3.42 -1.98 -0.17", "Ta 4.97 0.97 -0.10", "Ta 3.36 3.78 -0.09", "Ta -5.16 0.98 0.07", "S -3.74 -0.29 2.03", "S -3.23 0.14 -1.11", "Ta -1.60 -4.80 -0.09", "Ta -3.34 -1.95 0.14", "S -1.50 -2.82 1.48", "S -1.78 -2.86 -1.67"]}, "run_times": ["relaxation with rev-vdW-DF2 in our DFT code (3 atoms): 9 s on 8 vCPUs (AMD EPYC).", "starting structures, relaxed by the learned potential PET-MAD-S 1.6 (47 atoms): 53 s on 4 vCPUs (AMD EPYC).", "rev-vdW-DF2 relaxations in our DFT code, with searches for lower electronic states, 27 runs (47 to 48 atoms): 70 to 314 s each on 16 vCPUs (AMD EPYC, AMD EPYC 9755, Intel Xeon).", "a search for resting places and paths, by the learned potential PET-MAD-S 1.6 (48 atoms): 459 s on 8 vCPUs (Intel Xeon).", "rev-vdW-DF2 climbing elastic band in our DFT code, with a search for lower electronic states at its top, 5 runs (48 atoms): 258 to 1,152 s each on 16 vCPUs (AMD EPYC, AMD EPYC 9755, Intel Xeon).", "single points in our DFT code, with searches for lower electronic states, by rev-vdW-DF2, r²SCAN+rVV10, RPBE, 6 runs (1 to 48 atoms): 165 to 1,710 s each on 16 vCPUs (AMD EPYC, Intel Xeon, Intel Xeon 6975P-C).", "single points in our DFT code, with searches for lower electronic states, by rev-vdW-DF2 (47 atoms): 85 s on 16 vCPUs (AMD EPYC).", "rev-vdW-DF2 relaxation of the solid metal in our DFT code (4 atoms): 24 s on 8 vCPUs (Intel Xeon)."]}